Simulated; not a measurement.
{"formula": "MnB2", "space_group": "P6/mmm", "property": "sound speeds, the Debye temperature, and rough estimates of the thermal conductivity", "method": {"name": "Christoffel's equation for sound, starting from the crystal as relaxed in r²SCAN+D4", "program": "dft", "run_in": "r²SCAN+D4", "by_quantity": ["Debye temperature, longitudinal speed of sound, transverse speed of sound: r²SCAN+D4, from the elastic constants"], "in_general": "The elastic constants, from strained cells in the ground state's own method, give the speeds and the Debye temperature. Cahill's model gives the conductivity of a glass, and Slack's formula a rough one for the crystal, with no scattering calculated and the anharmonicity guessed from Poisson's ratio. In our test on 51 measured crystals, with r²SCAN's elastic constants, Slack's was typically off by a factor of 2.6, either way. The ground state's own program gives the stresses. Our own scripts fit the elastic constants to them, and apply the published formulas."}, "values": {"longitudinal_sound_speed_of_a_polycrystal_in_km/s": 8.9, "shear_sound_speed_of_a_polycrystal_in_km/s": 5.62, "Debye_mean_of_the_sound_speeds_in_km/s": 6.1, "highest_sound_speed_in_any_direction_in_km/s": 10.22, "lowest_sound_speed_in_any_direction_in_km/s": 4.93, "acoustic_impedance_of_a_polycrystal_in_MRayl": 48.5, "Debye_temperature_from_the_elastic_constants_in_K": 917, "least_lattice_thermal_conductivity_at_300_K_by_Cahill's_model_in_W/(m_K)": 1.83, "lattice_thermal_conductivity_at_300_K_by_Slack's_formula_in_W/(m_K)": null}, "structure": {"cell": {"a": 2.996, "c": 2.998}, "sites": [["Mn", "1a", 0, 0, 0], ["B", "2d", "1/3", "2/3", 0.5]], "relaxed_in": "r²SCAN+D4", "starting_structure": "a measured one from the Crystallography Open Database"}, "notes_on_the_results": {"notes": ["Sound, from the elastic constants by the DFT code's r²SCAN+D4: in a polycrystal 8.90 km/s lengthwise and 5.62 in shear, from a bulk modulus of 202 GPa, a shear modulus of 172 GPa and a density of 5.45 g/cm³. Its acoustic impedance is 48.5 MRayl.", "The three waves' speeds in km/s are 10.22, 6.45 and 4.93 along a; 7.50, 4.93 and 4.93 along c. Over all directions they range from 4.93 to 10.22.", "Debye temperature: 917 K, from a mean speed of 6.10 km/s, which is over the single crystal's directions and weights the slowest waves most.", "Cahill's model gives 1.83 W/(m K) at 300 K for the conductivity that its lattice would have as a glass, which is roughly the least that it could have.", "In r²SCAN+D4 it is a metal, whose electrons carry and scatter heat, so Slack's estimate is left out.", "A scan of these strained cells with the program dftd4 found no sharp step in D4."]}, "run_times": {"this_calculation": ["r²SCAN+D4 relaxation in a fixed cell for the elastic constants, 5 runs (6 atoms, 6,348 k-points, spin-polarised): from 11 s (1 step) to 1.7 min (3 steps) on 16 vCPUs (AMD EPYC), summing to 3.6 min.", "dftd4, D4 dispersion coefficients under strain (6 atoms): 1 s on 4 vCPUs (Intel Xeon).", "Together these used 57 vCPU-minutes."]}}